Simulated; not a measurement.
{"material": "amorphous In₈₄Si₁₆ oxide", "nominal_atomic_percent": {"In": 32.56, "O": 61.24, "Si": 6.2}, "how_its_cells_were_made": "The learned potential PET-MAD-S 1.6 cooled 6 melts of about 98 atoms (starting temperature 3000 to 3600 K) at 67 to 230 K/ps, with its pressure corrected to DFT's, to 45% of their starting temperature, and then to 300 K in a few ps. VASP, in r²SCAN+rVV10 without spin, then relaxed each glass's atoms and volume at 0 K. Springs kept the hot anions from pairing. So fast a quench leaves more disorder than a real glass has, and the composition may really crystallise or unmix.", "cell": "Number 5 of 6. One cell's values scatter about the glass's.", "atoms_in_the_cell": {"In": 32, "O": 60, "Si": 6}, "structure": {"method": "A learned potential's quench, last relaxed in r²SCAN+rVV10 by our DFT code.", "cubic_cell_side_angstrom": 10.825, "positions_angstrom": {"In": [[4.65, 3.37, 5.88], [4.01, 0.72, 3.39], [6.06, 4.19, 3.07], [5.8, 10.81, 6.27], [8.29, 5.73, 0.86], [6.81, 7.89, 10.31], [5.45, 2.63, 9.22], [8.22, 0.1, 8.98], [2.15, 1.64, 6.01], [0.85, 10.72, 2.74], [5.88, 8.41, 3.04], [4.37, 5.84, 0.86], [9.1, 5.06, 8.67], [9.24, 9.2, 1.14], [2.51, 1.73, 10.81], [1.26, 10.03, 8.74], [3.69, 6.24, 4.27], [2.69, 7.38, 9.13], [10.05, 10.55, 6.21], [0.53, 6.99, 6.13], [1.86, 7.62, 2.23], [4.73, 10.22, 9.79], [2.11, 3.57, 2.74], [2.62, 9.2, 5.49], [5.51, 5.59, 8.68], [7.7, 0.4, 3.91], [9.19, 8.11, 4.01], [9.03, 2.11, 0.79], [0.98, 5.25, 0.15], [7.53, 5.88, 5.56], [7.8, 2.5, 6.53], [9.9, 5.1, 3.29]], "O": [[3.88, 1.28, 9.37], [9.36, 7.0, 2.19], [8.88, 8.17, 10.11], [0.83, 1.25, 9.48], [0.51, 3.32, 7.73], [0.61, 8.18, 9.58], [2.98, 3.22, 7.23], [9.56, 1.4, 7.66], [6.49, 6.95, 7.1], [1.87, 8.31, 7.24], [4.04, 6.7, 7.58], [9.69, 6.3, 5.02], [4.12, 7.46, 2.48], [5.05, 0.22, 0.98], [6.73, 2.17, 10.79], [4.88, 7.24, 10.07], [2.61, 9.9, 3.53], [9.77, 9.57, 8.17], [1.66, 5.24, 6.22], [6.34, 5.67, 1.63], [1.2, 0.12, 6.94], [9.84, 6.92, 7.8], [6.14, 1.97, 5.32], [8.46, 4.4, 6.89], [7.22, 7.67, 4.43], [4.52, 7.96, 5.31], [9.08, 3.98, 1.63], [1.94, 7.32, 4.38], [2.89, 9.44, 9.83], [7.37, 5.82, 9.7], [5.04, 9.25, 7.48], [7.51, 1.13, 2.02], [0.32, 3.52, 4.05], [8.94, 2.0, 4.7], [4.6, 4.35, 10.13], [7.85, 4.52, 4.03], [0.5, 0.99, 4.67], [10.38, 1.59, 2.4], [7.94, 10.57, 5.9], [9.25, 0.21, 10.78], [9.98, 5.76, 10.36], [5.74, 10.36, 3.91], [3.19, 2.6, 4.44], [6.65, 9.77, 9.55], [0.54, 9.09, 1.56], [5.84, 3.82, 7.56], [1.78, 3.47, 0.65], [2.39, 1.32, 2.04], [5.31, 5.1, 4.95], [5.27, 2.35, 2.36], [1.86, 5.28, 8.88], [9.59, 3.02, 9.67], [6.71, 1.23, 7.97], [3.75, 0.26, 5.72], [1.0, 5.53, 2.34], [3.84, 4.76, 2.68], [9.25, 10.0, 3.13], [2.46, 6.7, 0.35], [10.74, 8.89, 5.23], [7.15, 8.62, 1.4]], "Si": [[9.97, 8.08, 8.92], [5.07, 7.75, 6.84], [10.59, 2.21, 8.68], [1.8, 4.36, 7.55], [6.1, 1.42, 1.28], [10.36, 2.11, 3.95]]}}, "density": {"method": "The volume that VASP's r²SCAN+rVV10 gave after the learned potential's quench.", "known_error": "It was 4% from the measured density (root mean square) in 45 oxide glasses and dense films.", "g_per_cm3": 6.29}, "thermal_conductivity": {"method": "Calculated by the harmonic theory of Allen and Feldman, in r²SCAN+rVV10 without spin, by our plane-wave PAW DFT code. That relaxed the cell's atoms again at its volume, to 0.003 eV/Å, and found its force constants by perturbation theory, at 500 eV and Γ. They were interpolated to 4×4×4 wavevectors, with the long-ranged forces of the Born charges. A mode's diffusivity sums its couplings to the others by the heat flux, and we gave that sum's delta function a Gaussian's standard deviation of 1.1 meV, which is four spacings of the lower half of the modes. The modes have Bose–Einstein statistics, and the structure is frozen at every temperature. Anharmonicity, the long free paths of sound waves, any electrons' heat and a film's interfaces are left out.", "known_error": "It usually reads low, and it failed its check on films. For about 55 bulk oxide glasses at room temperature, it gave a median 0.8 of the measured value, and 0.65 to 1.1 for eight in ten. About a quarter of those were measured as diffusivities, which we multiplied by our own heat capacities. For 19 oxide and nitride films the median was 0.8 too, but that range was 0.5 to 1.6, and it predicted the changes between one laboratory's films no better than assuming none. In–Zn and In–Ga–Zn oxides read 0.45 to 0.75, and no oxide of Hf or Zr could be checked. Other temperatures are nearly unchecked, and the cold values can be much lower still, as Si₃N₄'s was at 100 K.", "at_300_k_w_per_m_k": 0.72, "along_x_y_and_z_at_300_k_w_per_m_k": [0.723, 0.744, 0.693], "by_temperature_w_per_m_k": {"100 K": 0.425, "150 K": 0.547, "200 K": 0.628, "250 K": 0.683, "300 K": 0.72, "400 K": 0.765, "500 K": 0.789, "600 K": 0.804}}, "dielectric_response": {"method": "Perturbation theory in r²SCAN+rVV10 by our DFT code, on a shifted 2×2×2 mesh, with the ions' part from the harmonic modes at Γ. One soft mode can dominate that part in a cell.", "known_error": "These weren't themselves checked against measurements. In 356 oxide cells both constants were a median 2% above those of a method in VASP, whose static constant erred by about 25% against measured oxides. That one was 1.6 to 1.8 times too high for five of nine films with much La or Zr, and only 0.4 to 0.6 of the four highest measured constants, those of Nb₂O₅, SrTa₂O₆, LaLuO₃ and a bismuth borate.", "electronic_dielectric_constant": 4.13, "static_dielectric_constant": 16.0, "mean_born_charges_e": {"In": 3.26, "O": -2.06, "Si": 3.24}}, "notes_on_the_results": {"remarks": ["1 of the 6 melts showed Bragg peaks at first, and ended amorphous only when cooled again, faster."]}, "run_times": ["r²SCAN+rVV10 relaxation, perturbation theory with a field and Allen–Feldman sums in our DFT code (98 atoms): 578 s on 16 vCPUs (AMD EPYC)."]}